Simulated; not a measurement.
{"formula": "TaBO4", "space_group": "I4_1/amd", "property": "large polarons", "method": {"name": "r²SCAN, by Fröhlich's model and Feynman's solution of it, from the band masses, the Born charges and the vibrations at Γ", "program": "dft", "known_error": "In our tests on six simple semiconductors and halides, the electrons' coupling lay within 20% of the value that follows from measurements in five (listed by Devreese, arXiv:cond-mat/0004497) and was half of it in CuCl (whose measured phonon we took from memory), and holes, edges of d or f bands and compounds of Pb, Bi or Po weren't tested."}, "notes": ["Spin–orbit coupling is left out. Where the edge is made of the p, d or f levels of Ta, it can change a mass severalfold, and the other values change with the mass.", "Masses are in electron masses, at the polar phonons' energy from each band edge, and α is the Fröhlich coupling. The model leaves out short-range forces, which can trap a carrier whatever its α.", "Here k is in the reciprocal vectors of the cell that is given.", "The remaining notes are on the crystal's structure and ground state.", "In a wide-gap oxide of Ti, V, Nb, Ta, Mo or W, the gap in r²SCAN is typically 0 to 15% below the measured edge of absorption, by our tests."], "caution": "Some of these results are doubtful; see the notes after them.", "structure": {"origin_choice": 2, "cell": {"a": 6.223, "c": 5.481}, "sites": [["Ta", "4a", 0, 0.75, 0.125], ["B", "4b", 0, 0.25, 0.375], ["O", "16h", 0, 0.0715, 0.1997]], "relaxed_in": "r²SCAN", "starting_structure": "a measured one from the Crystallography Open Database"}, "values": {"electron_frohlich_coupling": 3.81, "electron_polaron_binding_meV": null, "electron_polaron_mass_m_e": null, "hole_frohlich_coupling": 2.4, "hole_polaron_binding_meV": 238, "hole_polaron_mass_m_e": 3.3, "mean_longitudinal_polar_phonon_meV": 95}, "ground_state": {"method": "r²SCAN", "program": "dft", "energy_above_hull_meV_per_atom": 0, "magnetic_order": "none"}, "notes_on_the_results": {"notes": ["ε∞ is 4.78 and ε₀ is 14.3, and 1/ε∞ − 1/ε₀, as a mean over directions, is 0.139. The longitudinal polar modes that screen most lie between 48 and 141 meV.", "Electrons, at a point near k = (0.17, 0.17, 0): the conductivity mass is 4.5, and α uses ⟨√m⟩² = 5.1. Summed over the polar modes, α is 3.81, and with a mean phonon of 96 meV the length √(ħ/2mω) is 2.8 Å. The polaron is bound by 385 meV, and its mass is 12. The polaron's binding and mass count as no value, and α is rough, since the length is too short for a model that treats the crystal as a continuum.", "Holes, at a point near k = (0, 0, 0.2): the conductivity mass is 1.9, and α uses ⟨√m⟩² = 2.0. Summed over the polar modes, α is 2.40, and with a mean phonon of 96 meV the length √(ħ/2mω) is 4.4 Å. The polaron is bound by 238 meV, and its mass is 3.3. So heavy a carrier, with so short a length, may really be a small polaron, which this model doesn't describe."]}, "run_times": {"this_property": ["r²SCAN DFPT Γ-point phonons, permittivity and Born charges with their ground state (12 atoms, 5×5×5 k-mesh): 76 s on 16 vCPUs (AMD EPYC).", "r²SCAN single point with band energies, 3 runs (12 atoms, 5×5×5 k-mesh): from 2 s (bands at 1 k-point) to 7 s (bands at 92 k-points) on 4 vCPUs (AMD EPYC), summing to 14 s.", "Together these used 21 vCPU-minutes."]}}